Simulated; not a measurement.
{"formula": "NiIrPt2", "space_group": "R3m", "property": "magnetocrystalline anisotropy and orbital moments", "method": {"name": "r²SCAN with spin–orbit coupling, in the projected form, by second variation, summed by tetrahedra", "program": "dft", "known_error": "On 20 ferromagnetic metals in our tests, given their measured structures and orders, it had the measured easy direction for 16 and the anisotropy constant within a factor of two for 10, but another order can reverse its sign. r²SCAN has no unique form for spins that can tilt. On 60 random magnets with small cells, in the DFT code but with smearing, older PAW data and coarser k-meshes, the spin–orbit part in its multicollinear form, which we trust less, differed from the projected form's by a median of 21%, and had the other sign for 6. In the projected form, second variation came within 10% of self-consistent runs for 56 of the 58 of those that had both."}, "notes": ["With so heavy an element, second variation can be a third off a self-consistent result.", "The anisotropy is for 0 K, and includes the dipolar energy. We haven't tested the orbital moments against measurements.", "An element's sites are numbered as they come in the structure.", "The remaining notes are on the crystal's structure and ground state.", "r²SCAN can give a metal moments that are too large, or that the real one lacks, and can choose the wrong order."], "structure": {"cell": {"a": 2.721, "c": 26.308}, "sites": [["Ni", "3a", 0, 0, 0], ["Ir", "3a", 0, 0, 0.2576], ["Pt", "3a", 0, 0, 0.5035], ["Pt", "3a", 0, 0, 0.7457]], "relaxed_in": "r²SCAN", "starting_structure": "a calculated one from the Alexandria database"}, "values": {"anisotropy_constant_MJ_per_m3": -1.93, "anisotropy_energy_meV_per_magnetic_atom": -0.68, "easy_plane_at_right_angles_to": "c", "direction_is_clear_of_the_k_point_error": true, "orbital_moments_μB": {"spins along c": {"Ni": 0.045, "Ir": -0.021, "Pt1": 0.035, "Pt2": 0.04}, "spins along a": {"Ni": 0.013, "Ir": -0.019, "Pt1": 0.048, "Pt2": 0.054}}}, "ground_state": {"method": "r²SCAN", "program": "dft", "energy_above_hull_meV_per_atom": 83, "magnetic_order": "antiferromagnetic"}, "notes_on_the_results": {"notes": ["In the calculated order, spins are parallel out to 8.16 Å, and opposed in all of the Ni–Ni pairs at 8.91 Å and in all at 9.32 Å. The real crystal's pattern can be another.", "Spin–orbit coupling is added to the collinear state by second variation. In r²SCAN the spin moments within atomic spheres are Ni ±0.90, Ir ±0.05, Pt1 ±0.18, Pt2 ±0.22 μB.", "The spins lie in the plane at right angles to c. Along c they cost 0.68 meV per magnetic atom more, so K = −1.93 MJ/m³, to within about 0.26 from the k-points and how they are summed.", "In meV per magnetic atom, the energy along a less that along c is made of −0.48 from spin–orbit coupling in second variation with smearing, −0.18 from removing the smearing and −0.02 from the dipolar fields between the atoms (without a sample's shape). Half the change in each element's spin–orbit energy is Ni +0.22, Ir −0.68, Pt +0.57. That splits what two elements cause together equally between them, and would add up to the first part if second order were exact. Here the shares add up to +0.11, which is far from it, so they are at best a rough guide to which element causes the anisotropy.", "Orbital moments are means over a site's atoms, projected on orthogonalised (Löwdin) atomic orbitals, in second variation, and positive where parallel to the atom's spin.", "The dipolar part is summed over the spin density of the run without spin–orbit coupling. It leaves out each atom's field on itself, taking an atom to be all the points that lie nearest to it.", "In its projected form, r²SCAN sees the spin density only along the direction that is being tested, so a tilt of the spins away from that direction has no exchange field.", "By the DFT code's own check, second variation's spin–orbit part may be off even in sign, through terms of higher order in the coupling or too coarse a k-mesh.", "The finest k-mesh has 10,584 points. The directions' energies are summed on it by tetrahedra, which have no smearing but converge more slowly with the k-mesh. The density, the spin and orbital moments and the elements' shares have a Gaussian smearing of 0.1 eV. The PAW data and the cutoff, of 627 eV, are the defaults of the DFT code."]}, "run_times": {"this_property": ["r²SCAN single point (8 atoms, 392 k-points, spin-polarised): 35 s on 4 vCPUs (Intel Xeon).", "NumPy and SciPy, dipolar sum over the spin density: 4 s on 4 vCPUs (Intel Xeon).", "r²SCAN single point with force-theorem magnetic anisotropy, continued from the converged state, 3 runs (8 atoms, 392 k-points, spin-polarised): from 99 s to 16 min (10,584-point k-mesh for the non-self-consistent bands) on 4 vCPUs (Intel Xeon), summing to 24 min.", "Together these used 98 vCPU-minutes."]}}